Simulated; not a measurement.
{"formula": "Y4Se3S", "space_group": "Pm-3m", "property": "Bader charges", "method": {"name": "r²SCAN, with Bader's analysis of the density", "program": "our DFT code", "known_error": "In our tests on over 100 crystals, our DFT code's and VASP's mean charges of an element differed by 0.01 e in the median, and by about 0.3 e at most, in perchlorates, where our DFT code's match a calculation with all the electrons."}, "notes": ["A Bader charge is not an oxidation state: in a salt it's usually smaller, and in an alloy it also counts how the atoms share the space.", "Our own script averages the atoms' charges, and gives any maximum of the density on a bond between two like atoms of a non-metal or metalloid to those atoms.", "Electrons between the atoms, as in an electride, count as an atom's unless the density has a maximum there."], "caution": "The crystal's structure or ground state is in some doubt; see the notes after the results.", "structure": {"cell": {"a": 5.705}, "sites": [["Y", "1a", 0, 0, 0], ["Y", "3c", 0, 0.5, 0.5], ["Se", "3d", 0.5, 0, 0], ["S", "1b", 0.5, 0.5, 0.5]], "relaxed_in": "r²SCAN", "starting_structure": "a calculated one from the Alexandria database"}, "values": {"mean_charges_e": {"Y": 1.69, "Se": -1.69, "S": -1.7}, "mean_basin_volumes_Å3": {"Y": 16.0, "Se": 30.9, "S": 28.9}}, "ground_state": {"method": "r²SCAN", "program": "our DFT code", "energy_above_hull_meV_per_atom": 31, "magnetic_order": "none"}, "notes_on_the_results": {"notes": ["The remaining notes are on the crystal's structure and ground state.", "Another structure of this formula, one from Alexandria in space group Cmmm, lies 26 meV per atom below the crystal."]}, "run_times": {"this_property": ["Our DFT code, r²SCAN single point with Bader charges (8 atoms, 500 k-points): 10 s on 4 vCPUs (AMD EPYC)."]}}